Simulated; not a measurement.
{"material": "amorphous SiO₂/largely crystalline HfO₂ with an oxide layer of 75% La and 25% Nb", "family": "dipole layers between amorphous silica and largely crystalline hafnia", "design": {"dopant": "Nb", "codopant": "La", "share": 75}, "added_cations_1e14_per_cm2": {"La": 5.44, "Nb": 1.81}, "method": "Learned potentials made this structure. NEP89 quenched the two films, and PET-MAD relaxed them, and then, with every mass set to 25 u, melted the middle of the stack at 5000 K, held it at 3200 K for 4.5 ps, cooled it to 1400 K in 9 ps and then to 100 K, and relaxed it. r²SCAN at 500 eV (PAW, Γ point, dipole correction) then relaxed it for up to 12 steps, towards 0.12 eV/Å. Atoms tagged 0 stayed where the potentials put them, and those tagged 2 moved as one body. The undoped stacks' and crystalline oxides' values were calculated beforehand in the DFT code, with the same PAW files. A threshold shift is the vacuum step of a blank, which is the same stack with a layer of HfO₂, less this stack's.", "check_against_measurements": "This method missed its check: for six elements, differences between mean shifts were 0.32 V off, where 0.25 was allowed and predicting no change gives 0.44. That supports a large change's direction, and not its size. The other quantities are unchecked. No measured shift was compared for Nb.", "limits": "There is no silicon channel, gate metal or fixed charge, and the layer was put at the interface by hand. The potentials have no explicit long-range electrostatics. PET-MAD's energies favour large dipoles more than r²SCAN's do, so it probably exaggerates differences between layers. The slab's free faces can set its gap. The melt's height is fixed by an assumed volume for each oxide, which the added thickness mostly repeats.", "note": "This is one small glass. Its step scatters from glass to glass by 0.6 to 1.2 V, depending on the layer, so only the mean of many is a prediction. A state's shares are as the DFT code divides it among the atoms, and another division would give other shares.", "zero_of_the_shifts": "The blank only adds HfO₂ to HfO₂, which should shift nothing, yet its vacuum step lies 0.26 ± 0.05 V from that of the stack with no layer, for an unknown cause. So the zero of these shifts is unsure by about that much, and those from the blank were mostly more negative than the measured ones.", "threshold_shift_of_all_cells_V": {"mean": -0.548, "standard_error": 0.065, "cells": 128, "mean_from_the_stack_with_no_layer": -0.283}, "r2SCAN": {"vacuum_step_hafnia_less_silica_eV": -0.964, "slab_gap_eV": 3.925, "highest_filled_state_shares": {"O": 0.95, "Si": 0.0, "Hf": 0.05, "La": 0.0, "Nb": 0.0}, "lowest_empty_state_shares": {"O": 0.37, "Si": 0.0, "Hf": 0.13, "La": 0.04, "Nb": 0.45}, "threshold_shift_V": -0.138, "largest_force_left_eV_per_angstrom": 0.085, "dopants": {"La": {"effective_coordination_number": 5.49, "oxygen_bond_angstrom": 2.44, "share_of_its_oxygens_on_Si": 0.43, "share_of_its_oxygens_on_Hf": 0.61}, "Nb": {"effective_coordination_number": 4.97, "oxygen_bond_angstrom": 1.938, "share_of_its_oxygens_on_Si": 0.0, "share_of_its_oxygens_on_Hf": 0.82}}, "Si_O_Si_bridges": 43, "oxygens_on_one_Si": 11, "O_O_bonds": 0}, "structure_from_the_learned_potentials": {"cell_angstrom": [10.5, 10.5, 30.0], "elements": "O Si O Si O O Si Si O Si O Si O O O O Si O O O O Si Si O O O Si O O O O O Si O O O O Si O O O O Si O O Si Si Si O O O Si O O Si O O O O O O Si Si O O O O O Si Si Si Si O O O O O Hf O Hf O Hf O O O O Hf O O O Hf O O O Hf Hf O O O O O Hf O O O Hf O O O O O Hf Hf Hf Hf Hf Hf O O Hf O O O O Hf Hf O Hf O O Hf O Hf O O O O Hf Hf Hf O O O O O O O O O O O La O La Nb La Nb O La O O La O O La O", "tags": "1100011110000011101010000110011010101000100101000000110010011111111111001212111211112212122112111112212212221221121221222122121222221111221212111111111111111111111111", "positions_angstrom": [[1.456, 9.726, 13.709], [6.934, 2.399, 11.392], [5.775, 4.204, 5.73], [0.482, 7.724, 6.373], [7.397, 4.171, 7.74], [2.645, 3.553, 10.104], [5.627, 10.237, 11.302], [3.967, 6.803, 11.777], [5.675, 1.398, 11.665], [7.151, 4.893, 6.293], [1.87, 5.605, 8.608], [2.647, 4.184, 8.619], [4.549, 8.046, 6.631], [10.038, 4.964, 7.604], [7.004, 2.698, 9.83], [7.064, 5.375, 10.707], [6.379, 6.664, 10.027], [0.224, 9.252, 5.829], [7.66, 7.657, 9.85], [6.677, 8.81, 7.744], [6.101, 9.688, 12.751], [1.114, 0.074, 6.281], [10.056, 5.0, 5.973], [2.691, 8.866, 8.534], [0.391, 0.531, 7.649], [1.395, 4.98, 12.041], [2.814, 4.116, 11.609], [0.072, 7.45, 7.948], [1.223, 1.496, 5.5], [10.23, 5.79, 10.121], [0.33, 1.016, 12.358], [8.544, 4.627, 5.469], [2.814, 8.999, 10.187], [0.797, 4.043, 5.493], [3.072, 2.996, 12.694], [3.434, 2.932, 5.784], [6.736, 10.076, 10.099], [5.918, 7.465, 7.262], [4.088, 4.281, 7.883], [10.306, 6.548, 5.491], [2.452, 2.706, 17.202], [8.363, 1.619, 7.834], [0.286, 5.98, 8.629], [10.272, 3.254, 11.052], [2.669, 10.062, 6.334], [7.51, 5.177, 12.278], [9.507, 0.617, 8.457], [7.537, 9.067, 9.089], [5.611, 6.534, 8.554], [2.092, 7.518, 6.321], [8.942, 9.605, 8.562], [4.738, 3.371, 6.687], [8.294, 1.656, 11.923], [9.882, 1.03, 9.941], [7.131, 2.637, 8.224], [1.788, 3.089, 7.746], [9.172, 5.134, 12.403], [5.706, 2.26, 7.457], [6.842, 6.506, 6.325], [7.114, 6.326, 13.294], [4.143, 9.864, 10.694], [9.808, 1.75, 11.339], [3.297, 1.277, 17.09], [4.002, 5.197, 11.491], [3.695, 8.695, 18.494], [2.904, 7.488, 10.749], [5.403, 7.318, 11.157], [1.502, 9.617, 10.956], [0.595, 9.832, 12.323], [10.386, 4.815, 11.396], [1.808, 2.898, 6.109], [3.081, 8.616, 6.969], [8.828, 10.375, 20.909], [2.08, 8.994, 24.527], [7.316, 5.052, 18.726], [5.58, 8.991, 24.523], [0.308, 8.409, 20.368], [0.455, 6.351, 20.218], [5.672, 0.3, 20.686], [3.831, 2.594, 24.089], [2.383, 2.69, 20.369], [1.758, 9.277, 19.131], [4.785, 1.185, 17.938], [2.368, 0.247, 16.166], [3.833, 4.064, 22.698], [7.333, 4.062, 22.707], [8.457, 1.237, 16.794], [2.089, 6.55, 24.472], [9.343, 7.015, 18.812], [0.33, 4.066, 22.711], [7.33, 2.589, 24.094], [0.994, 3.844, 14.94], [1.822, 7.146, 18.896], [9.08, 6.55, 24.479], [3.773, 4.512, 20.329], [0.676, 1.614, 20.452], [2.28, 5.508, 16.547], [3.943, 5.23, 18.543], [2.044, 5.341, 20.942], [2.084, 3.742, 24.519], [7.334, 1.337, 22.508], [0.954, 4.002, 16.957], [3.839, 6.592, 22.513], [0.323, 1.34, 22.513], [7.444, 2.43, 18.677], [5.583, 5.181, 22.995], [0.328, 9.312, 22.714], [7.333, 6.59, 22.517], [4.157, 1.817, 15.602], [3.829, 9.312, 22.707], [9.078, 3.741, 24.527], [8.973, 3.889, 19.003], [0.888, 9.491, 15.686], [3.832, 7.843, 24.1], [9.203, 9.116, 19.332], [0.33, 7.845, 24.107], [9.08, 5.182, 23.003], [2.15, 0.001, 20.868], [5.582, 1.298, 24.459], [7.331, 7.842, 24.103], [3.829, 1.337, 22.508], [4.949, 2.922, 19.922], [7.333, 9.309, 22.709], [5.582, 6.548, 24.473], [7.465, 1.196, 20.294], [0.329, 2.594, 24.097], [5.55, 5.433, 20.883], [5.582, 10.426, 22.99], [0.333, 6.592, 22.522], [9.078, 8.993, 24.531], [2.079, 10.429, 22.996], [5.578, 3.74, 24.52], [7.268, 6.328, 20.281], [10.25, 7.794, 15.114], [9.958, 0.44, 15.689], [9.047, 5.382, 20.805], [2.079, 1.302, 24.464], [9.079, 10.429, 22.997], [3.894, 1.217, 20.092], [2.084, 5.182, 22.997], [9.828, 5.394, 16.517], [9.077, 1.299, 24.47], [0.154, 0.232, 19.133], [9.312, 2.51, 20.439], [2.636, 0.616, 18.575], [5.016, 7.093, 16.885], [0.048, 8.834, 17.563], [0.366, 4.659, 18.916], [9.699, 9.066, 12.453], [6.852, 3.643, 12.463], [2.326, 7.98, 16.118], [5.984, 1.325, 14.377], [7.922, 0.003, 18.419], [5.968, 9.078, 17.642], [9.478, 7.146, 16.839], [5.647, 3.516, 17.603], [3.29, 6.952, 17.485], [7.175, 2.522, 15.95], [7.91, 8.416, 13.837], [7.231, 8.188, 19.608], [7.81, 7.686, 16.395], [1.919, 1.93, 14.295], [7.095, 10.335, 15.701], [3.512, 7.012, 13.286], [1.683, 6.27, 14.436], [9.779, 2.764, 17.456]]}, "structure_after_r2SCAN": {"cell_angstrom": [10.5, 10.5, 30.0], "elements": "O Si O Si O O Si Si O Si O Si O O O O Si O O O O Si Si O O O Si O O O O O Si O O O O Si O O O O Si O O Si Si Si O O O Si O O Si O O O O O O Si Si O O O O O Si Si Si Si O O O O O Hf O Hf O Hf O O O O Hf O O O Hf O O O Hf Hf O O O O O Hf O O O Hf O O O O O Hf Hf Hf Hf Hf Hf O O Hf O O O O Hf Hf O Hf O O Hf O Hf O O O O Hf Hf Hf O O O O O O O O O O O La O La Nb La Nb O La O O La O O La O", "tags": "1100011110000011101010000110011010101000100101000000110010011111111111001212111211112212122112111112212212221221121221222122121222221111221212111111111111111111111111", "positions_angstrom": [[1.486, 9.697, 13.545], [6.922, 2.415, 11.371], [5.775, 4.204, 5.73], [0.482, 7.724, 6.373], [7.397, 4.171, 7.74], [2.616, 3.48, 10.068], [5.621, 10.257, 11.24], [3.931, 6.78, 11.735], [5.657, 1.416, 11.604], [7.151, 4.893, 6.293], [1.87, 5.605, 8.608], [2.647, 4.184, 8.619], [4.549, 8.046, 6.631], [10.038, 4.964, 7.604], [7.022, 2.722, 9.82], [7.064, 5.375, 10.691], [6.364, 6.664, 10.03], [0.224, 9.252, 5.829], [7.638, 7.669, 9.87], [6.677, 8.81, 7.744], [6.099, 9.69, 12.672], [1.114, 0.074, 6.281], [10.056, 5.0, 5.973], [2.691, 8.866, 8.534], [0.391, 0.531, 7.649], [1.374, 4.908, 11.97], [2.82, 4.086, 11.548], [0.072, 7.45, 7.948], [1.223, 1.496, 5.5], [10.211, 5.823, 10.114], [0.328, 1.054, 12.309], [8.544, 4.627, 5.469], [2.805, 9.031, 10.168], [0.797, 4.043, 5.493], [3.155, 3.014, 12.652], [3.434, 2.932, 5.784], [6.73, 10.113, 10.047], [5.918, 7.465, 7.262], [4.088, 4.281, 7.883], [10.306, 6.548, 5.491], [2.489, 2.471, 16.987], [8.363, 1.619, 7.834], [0.286, 5.98, 8.629], [10.166, 3.27, 10.936], [2.669, 10.062, 6.334], [7.503, 5.179, 12.264], [9.507, 0.617, 8.457], [7.537, 9.067, 9.089], [5.611, 6.534, 8.554], [2.092, 7.518, 6.321], [8.942, 9.605, 8.562], [4.738, 3.371, 6.687], [8.268, 1.652, 11.918], [9.865, 1.004, 9.943], [7.131, 2.637, 8.224], [1.788, 3.089, 7.746], [9.169, 5.132, 12.391], [5.706, 2.26, 7.457], [6.842, 6.506, 6.325], [7.083, 6.311, 13.274], [4.137, 9.891, 10.657], [9.773, 1.766, 11.312], [3.394, 1.073, 16.915], [3.959, 5.203, 11.32], [3.8, 8.51, 18.307], [2.858, 7.541, 10.776], [5.367, 7.315, 11.134], [1.479, 9.696, 10.841], [0.575, 9.866, 12.203], [10.353, 4.802, 11.35], [1.808, 2.898, 6.109], [3.081, 8.616, 6.969], [8.978, 10.16, 20.699], [2.247, 8.767, 24.302], [7.45, 4.864, 18.493], [5.747, 8.765, 24.298], [0.416, 8.194, 20.148], [0.596, 6.143, 20.002], [5.82, 0.098, 20.464], [3.998, 2.368, 23.864], [2.526, 2.493, 20.195], [1.877, 9.083, 18.937], [4.89, 0.972, 17.748], [2.505, 0.003, 16.002], [4.0, 3.837, 22.473], [7.5, 3.836, 22.482], [8.545, 1.086, 16.618], [2.256, 6.324, 24.246], [9.43, 6.807, 18.611], [0.497, 3.84, 22.485], [7.497, 2.363, 23.868], [1.006, 3.633, 14.772], [1.928, 6.945, 18.669], [9.247, 6.323, 24.253], [3.932, 4.332, 20.122], [0.834, 1.4, 20.232], [2.448, 5.266, 16.336], [4.096, 5.067, 18.346], [2.193, 5.145, 20.713], [2.251, 3.516, 24.294], [7.501, 1.111, 22.282], [1.052, 3.814, 16.771], [4.006, 6.365, 22.288], [0.49, 1.114, 22.287], [7.562, 2.246, 18.484], [5.75, 4.954, 22.77], [0.495, 9.086, 22.488], [7.5, 6.364, 22.291], [4.245, 1.656, 15.451], [3.996, 9.085, 22.481], [9.245, 3.514, 24.302], [9.09, 3.685, 18.833], [0.95, 9.347, 15.503], [3.999, 7.616, 23.874], [9.314, 8.918, 19.13], [0.497, 7.619, 23.881], [9.247, 4.955, 22.778], [2.29, -0.217, 20.658], [5.749, 1.071, 24.234], [7.498, 7.616, 23.878], [3.996, 1.11, 22.282], [5.082, 2.734, 19.696], [7.5, 9.083, 22.484], [5.749, 6.321, 24.247], [7.615, 0.988, 20.081], [0.496, 2.367, 23.872], [5.726, 5.221, 20.662], [5.748, 10.199, 22.765], [0.5, 6.366, 22.296], [9.245, 8.767, 24.306], [2.246, 10.203, 22.771], [5.745, 3.513, 24.294], [7.42, 6.133, 20.056], [10.258, 7.712, 14.891], [10.072, 0.326, 15.541], [9.186, 5.157, 20.584], [2.246, 1.075, 24.238], [9.246, 10.203, 22.772], [4.041, 1.027, 19.892], [2.25, 4.956, 22.772], [10.045, 5.307, 16.233], [9.244, 1.072, 24.245], [0.283, 0.021, 18.918], [9.46, 2.279, 20.232], [2.732, 0.448, 18.406], [5.088, 6.976, 16.636], [0.103, 8.646, 17.354], [0.471, 4.474, 18.697], [9.675, 9.121, 12.309], [6.84, 3.648, 12.444], [2.317, 7.772, 15.949], [6.061, 1.239, 14.233], [8.048, -0.175, 18.235], [6.04, 8.931, 17.503], [9.55, 7.005, 16.647], [5.77, 3.375, 17.406], [3.377, 6.766, 17.248], [7.294, 2.405, 15.777], [7.945, 8.404, 13.768], [7.333, 7.996, 19.399], [7.865, 7.536, 16.238], [2.029, 1.773, 14.177], [7.216, 10.214, 15.524], [3.477, 6.874, 13.25], [1.608, 6.064, 14.318], [9.86, 2.622, 17.245]]}, "run_times": ["melt and quench of 2 cells with the learned potential PET-MAD, 64 runs (166 atoms): 2,450 to 6,468 s each on 4 vCPUs (AMD EPYC, Intel Xeon).", "r²SCAN relaxation, 128 runs (166 atoms): 124 to 1,191 s each on 16 vCPUs (AMD EPYC, Intel Xeon).", "HSE06 single point, 4 runs (166 atoms): 526 to 824 s each on 16 vCPUs (AMD EPYC, Intel Xeon)."]}